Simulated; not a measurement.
{"material": "Sr on β-Ga₂O₃(001)", "family": "contacts to zinc oxide and gallium oxide", "design": {"semiconductor": "beta-Ga2O3", "face": "(001)", "contact": "Sr"}, "name": "Sr on β-Ga₂O₃(001)", "semiconductor": "beta-Ga2O3", "semiconductor_face": "(001)", "contact": "Sr", "contact_structure": "fcc", "contact_space_group": "Fm-3m", "spin": "none, so any magnetic order is left out", "terminating_element": null, "segregated_element": null, "method": "Periodic cells of alternating semiconductor and contact, each with two interfaces and its own orientation of the contact, which takes the strain. The learned potential PET-MAD chose each cell's endings and arrangement. The DFT code then relaxed all but the semiconductor's middle in r²SCAN (PAW, 480 eV). A barrier joins r²SCAN's Fermi level to the bulk's HSE06 band edges through the electrostatic potential in that middle. It and the interface energy are means of the cell's two interfaces. The interface energy is against the bulk semiconductor and the strained contact, whose strain energy is the learned potential's, at the chemical potentials given, which are in the middle of any range that is left free, and against the pure element for any added atoms. That with no reservoir has each cell at the potentials that favour it least, of those that the two crystals allow. A relaxation has settled once its forces are under 0.12 eV/Å and the next step promises under 0.03 eV, or once they are under 0.35 eV/Å and two steps have gained under 0.03 eV.", "check_against_measurements": {"summary": "This method failed its comparison with measurements on such contacts. Against published electron barriers of 28 contacts on ZnO and β-Ga₂O₃, it was 0.57 eV off (root mean square), and 0.28 eV too low on average. The difference between two contacts was 0.75 eV off, which is worse than the 0.25 eV of predicting none, as it makes barriers vary with the metal far more than measured ones do. Compounds and interface energies are unchecked. That comparison came before the search was made to favour stoichiometric faces, and a rerun of most of its cases was still worse than predicting none. The calculated gaps of ZnO and β-Ga₂O₃ are only 2.50 and 4.19 eV, against a measured 3.35 (as quoted in Allen's thesis, University of Canterbury, 2008) and 4.88 (as quoted by Mock et al., Physical Review B 96, 245205, 2017), so hole barriers are probably too low. So these values are this method's, and aren't known to be a real contact's.", "properties": {}}, "notes": ["every interface is clean and at 0 K; the search lets the outer 3 to 4 Å of each crystal mix, which for a reactive metal can take up most or all of the contact, as that may be only 11 Å thick", "the search is short and can miss the lowest arrangement, and the barriers have no image lowering or band bending", "the k-mesh is shifted to leave out the zone's centre, so states at a band's very edge aren't sampled; a negative barrier means that the Fermi level lies in the band, and its size is rough", "in choosing the cells, any more or less O than a stoichiometric face has was priced at whichever end of the semiconductor's range of chemical potentials favours it least"], "caution": "Some of these results are doubtful; see the notes after them.", "electron_barrier_eV": 0.5, "hole_barrier_eV": 3.69, "hse06_band_gap_eV": 4.19, "interface_energy_J_per_m2": -4.86, "interface_energy_with_no_reservoir_J_per_m2": -2.86, "values_are": "means over the cells", "cells_without_a_result": 0, "barrier_standard_error_eV": 1.07, "barrier_standard_error_is": "from the difference between a cell's two interfaces", "chemical_potentials_against_the_elements_eV": {"Ga": -2.61, "O": -1.74, "Sr": 0.0}, "cells": [{"contact_face": "(100)", "contact_strains_percent": [6.5, -6.0], "area_angstrom2": 55.9, "formula": "Ga48O80Sr16", "electron_barrier_eV": 0.5, "hole_barrier_eV": 3.69, "interface_energy_J_per_m2": -4.86, "rough_electron_barriers_at_the_semiconductors_upper_and_lower_faces_from_the_field_in_its_middle_eV": [1.56, -0.57], "k_mesh": [4, 4, 1], "largest_force_eV_per_angstrom": 0.079, "relaxation_settled": true, "thickest_mixed_layer_angstrom": 6.2, "contact_atoms": 16, "contact_atoms_over_3.6_angstrom_from_the_semiconductors": 0, "structure_from_the_learned_potential": {"lattice_angstrom": [[-1.519, 6.128, 0.0], [-9.115, 0.0, 0.0], [-2.403, 0.757, 35.063]], "species": ["O", "O", "O", "O", "Sr", "Sr", "O", "Sr", "Ga", "O", "O", "O", "Ga", "O", "O", "O", "Ga", "Ga", "Ga", "Ga", "O", "O", "O", "O", "O", "O", "Ga", "Ga", "Ga", "O", "O", "O", "Ga", "Ga", "Ga", "O", "O", "O", "O", "O", "O", "Ga", "Ga", "Ga", "O", "O", "O", "Ga", "Ga", "Ga", "O", "O", "O", "O", "O", "O", "Ga", "Ga", "Ga", "O", "O", "O", "Ga", "Ga", "Ga", "O", "O", "O", "O", "O", "O", "Ga", "Ga", "Ga", "O", "O", "O", "Ga", "Ga", "Ga", "O", "O", "O", "O", "O", "O", "Ga", "Ga", "Ga", "O", "O", "O", "Ga", "Ga", "Ga", "O", "O", "O", "O", "O", "O", "Ga", "Ga", "Ga", "O", "O", "O", "Ga", "Ga", "Ga", "O", "O", "O", "O", "O", "O", "Ga", "Ga", "Sr", "O", "Ga", "Ga", "O", "O", "Sr", "O", "Ga", "Sr", "Sr", "Ga", "O", "O", "O", "O", "O", "Sr", "Sr", "Sr", "Sr", "Sr", "Sr", "Sr", "Sr", "Sr"], "cartesian_positions_angstrom": [[-2.17, 0.916, -14.422], [-3.232, 3.686, -14.25], [-5.149, -0.036, -13.825], [-7.996, 1.752, -13.101], [-2.254, 5.676, -12.899], [-3.902, 1.752, -12.645], [-0.802, 3.973, -12.044], [-7.383, 4.736, -11.978], [-7.504, 1.833, -11.348], [-4.484, 0.111, -10.749], [-7.31, 0.14, -10.681], [-2.941, 6.129, -10.744], [-1.233, 3.379, -10.359], [-2.904, 2.453, -10.367], [-5.873, 2.795, -11.051], [-8.882, 2.223, -10.115], [-2.927, 0.348, -9.724], [-5.921, 0.221, -9.404], [-9.091, 0.376, -9.502], [-4.577, 2.952, -9.673], [-1.396, 4.618, -8.936], [-7.437, 4.652, -8.708], [-4.587, 4.596, -8.798], [-4.579, 1.256, -8.526], [-7.572, 0.569, -8.155], [-1.541, 0.593, -8.187], [-9.062, 4.779, -7.477], [-6.107, 4.655, -7.335], [-3.023, 4.858, -7.421], [-3.016, 2.943, -7.174], [-6.105, 2.83, -7.092], [-9.095, 2.874, -7.197], [-7.632, 1.834, -6.799], [-1.508, 1.934, -6.826], [-4.526, 1.961, -6.751], [-1.493, 5.17, -6.313], [-7.581, 5.252, -6.258], [-4.597, 5.207, -6.308], [-7.602, 1.458, -5.032], [-4.543, 1.453, -5.04], [-1.525, 1.477, -5.066], [-1.519, 4.751, -4.484], [-7.596, 4.751, -4.484], [-4.557, 4.751, -4.484], [-9.115, 3.757, -4.196], [-6.076, 3.757, -4.196], [-3.038, 3.757, -4.196], [-9.115, 1.848, -3.866], [-6.076, 1.848, -3.866], [-3.038, 1.848, -3.866], [-1.519, 6.085, -3.178], [-7.596, 6.085, -3.178], [-4.557, 6.085, -3.178], [-7.596, 2.013, -2.462], [-4.557, 2.013, -2.462], [-1.519, 2.013, -2.462], [-7.596, 0.123, -1.775], [-4.557, 0.123, -1.775], [-1.519, 0.123, -1.775], [-9.115, 4.341, -1.445], [-6.076, 4.341, -1.445], [-3.038, 4.341, -1.445], [-7.596, 3.348, -1.156], [-4.557, 3.348, -1.156], [-1.519, 3.348, -1.156], [-9.115, 0.476, -0.616], [-6.076, 0.476, -0.616], [-3.038, 0.476, -0.616], [-7.596, 2.88, 0.616], [-4.557, 2.88, 0.616], [-1.519, 2.88, 0.616], [-9.115, 0.008, 1.156], [-6.076, 0.008, 1.156], [-3.038, 0.008, 1.156], [-9.115, 5.143, 1.445], [-6.076, 5.143, 1.445], [-3.038, 5.143, 1.445], [-9.115, 3.233, 1.775], [-6.076, 3.233, 1.775], [-3.038, 3.233, 1.775], [-9.115, 1.343, 2.462], [-6.076, 1.343, 2.462], [-3.038, 1.343, 2.462], [-7.596, 3.399, 3.178], [-4.557, 3.399, 3.178], [-1.519, 3.399, 3.178], [-7.596, 1.509, 3.866], [-4.557, 1.509, 3.866], [-1.519, 1.509, 3.866], [-9.115, 5.727, 4.196], [-6.076, 5.727, 4.196], [-3.038, 5.727, 4.196], [-7.596, 4.734, 4.484], [-4.557, 4.734, 4.484], [-1.519, 4.734, 4.484], [-9.1, 1.844, 5.063], [-6.081, 1.896, 5.022], [-3.044, 1.88, 5.047], [-7.605, 4.24, 6.226], [-4.541, 4.324, 6.361], [-1.55, 4.308, 6.284], [-6.098, 1.435, 6.746], [-2.999, 1.45, 6.809], [-9.104, 1.363, 6.812], [-1.513, 0.437, 7.19], [-4.551, 0.455, 7.153], [-7.57, 0.436, 7.306], [-9.111, 4.589, 7.343], [-6.108, 4.565, 7.361], [-3.088, 4.667, 7.66], [-9.025, 2.737, 8.13], [-6.055, 2.71, 8.095], [-2.98, 2.681, 8.227], [-7.473, 4.855, 8.722], [-1.397, 4.734, 8.792], [-4.347, 5.085, 9.24], [-1.454, 2.792, 9.314], [-7.413, 3.114, 9.478], [-5.021, 0.827, 9.508], [-0.884, 1.034, 9.964], [-9.791, 6.111, 9.855], [-3.729, 6.041, 10.68], [-1.642, 3.342, 11.144], [-3.555, 1.064, 11.317], [-9.132, 1.856, 12.102], [-2.848, 5.9, 12.407], [-3.233, 2.799, 11.996], [-9.754, 4.916, 12.987], [-6.182, 2.838, 12.57], [-3.289, 6.434, 14.156], [-7.15, 0.9, 13.57], [-1.425, 2.141, 14.264], [-4.71, 5.688, 15.026], [-7.836, 3.803, 13.874], [-1.924, 5.553, 15.218], [-3.372, 3.5, 15.103], [-8.319, 1.978, 15.406], [-7.074, 5.79, 14.952], [-2.804, 0.374, 17.28], [-10.144, 4.756, 17.351], [-5.616, 2.989, 18.809], [-3.207, 3.65, 20.929], [-9.213, 1.686, 20.041], [-7.33, 5.862, 19.967]]}, "structure_relaxed_in_r2scan": {"lattice_angstrom": [[-1.519, 6.128, 0.0], [-9.115, 0.0, 0.0], [-2.617, 0.986, 35.758]], "species": ["O", "O", "O", "O", "Sr", "Sr", "O", "Sr", "Ga", "O", "O", "O", "Ga", "O", "O", "O", "Ga", "Ga", "Ga", "Ga", "O", "O", "O", "O", "O", "O", "Ga", "Ga", "Ga", "O", "O", "O", "Ga", "Ga", "Ga", "O", "O", "O", "O", "O", "O", "Ga", "Ga", "Ga", "O", "O", "O", "Ga", "Ga", "Ga", "O", "O", "O", "O", "O", "O", "Ga", "Ga", "Ga", "O", "O", "O", "Ga", "Ga", "Ga", "O", "O", "O", "O", "O", "O", "Ga", "Ga", "Ga", "O", "O", "O", "Ga", "Ga", "Ga", "O", "O", "O", "O", "O", "O", "Ga", "Ga", "Ga", "O", "O", "O", "Ga", "Ga", "Ga", "O", "O", "O", "O", "O", "O", "Ga", "Ga", "Ga", "O", "O", "O", "Ga", "Ga", "Ga", "O", "O", "O", "O", "O", "O", "Ga", "Ga", "Sr", "O", "Ga", "Ga", "O", "O", "Sr", "O", "Ga", "Sr", "Sr", "Ga", "O", "O", "O", "O", "O", "Sr", "Sr", "Sr", "Sr", "Sr", "Sr", "Sr", "Sr", "Sr"], "cartesian_positions_angstrom": [[-2.173, 0.961, -14.408], [-3.167, 3.744, -14.252], [-5.167, 0.125, -13.774], [-8.059, 1.692, -13.102], [-2.198, 5.738, -12.955], [-3.879, 1.844, -12.696], [-0.786, 3.985, -12.047], [-7.418, 4.806, -12.066], [-7.509, 1.865, -11.378], [-4.456, 0.106, -10.746], [-7.31, 0.176, -10.658], [-2.898, 6.123, -10.744], [-1.228, 3.39, -10.378], [-2.898, 2.45, -10.349], [-5.889, 2.831, -11.084], [-8.891, 2.221, -10.125], [-2.89, 0.374, -9.762], [-5.891, 0.222, -9.428], [-9.064, 0.383, -9.509], [-4.594, 2.982, -9.716], [-1.39, 4.612, -8.913], [-7.434, 4.683, -8.677], [-4.567, 4.601, -8.782], [-4.613, 1.331, -8.54], [-7.582, 0.578, -8.12], [-1.541, 0.602, -8.17], [-9.053, 4.8, -7.472], [-6.09, 4.672, -7.341], [-3.018, 4.86, -7.444], [-3.016, 2.953, -7.134], [-6.111, 2.857, -7.013], [-9.102, 2.896, -7.144], [-7.633, 1.854, -6.796], [-1.514, 1.937, -6.828], [-4.532, 1.975, -6.759], [-1.502, 5.177, -6.296], [-7.567, 5.266, -6.233], [-4.586, 5.225, -6.286], [-7.605, 1.471, -5.013], [-4.542, 1.47, -5.028], [-1.524, 1.489, -5.049], [-1.519, 4.751, -4.484], [-7.596, 4.751, -4.484], [-4.557, 4.751, -4.484], [-9.115, 3.757, -4.196], [-6.076, 3.757, -4.196], [-3.038, 3.757, -4.196], [-9.115, 1.848, -3.866], [-6.076, 1.848, -3.866], [-3.038, 1.848, -3.866], [-1.519, 6.085, -3.178], [-7.596, 6.085, -3.178], [-4.557, 6.085, -3.178], [-7.596, 2.013, -2.462], [-4.557, 2.013, -2.462], [-1.519, 2.013, -2.462], [-7.596, 0.123, -1.775], [-4.557, 0.123, -1.775], [-1.519, 0.123, -1.775], [-9.115, 4.341, -1.445], [-6.076, 4.341, -1.445], [-3.038, 4.341, -1.445], [-7.596, 3.348, -1.156], [-4.557, 3.348, -1.156], [-1.519, 3.348, -1.156], [-9.115, 0.476, -0.616], [-6.076, 0.476, -0.616], [-3.038, 0.476, -0.616], [-7.596, 2.88, 0.616], [-4.557, 2.88, 0.616], [-1.519, 2.88, 0.616], [-9.115, 0.008, 1.156], [-6.076, 0.008, 1.156], [-3.038, 0.008, 1.156], [-9.115, 5.143, 1.445], [-6.076, 5.143, 1.445], [-3.038, 5.143, 1.445], [-9.115, 3.233, 1.775], [-6.076, 3.233, 1.775], [-3.038, 3.233, 1.775], [-9.115, 1.343, 2.462], [-6.076, 1.343, 2.462], [-3.038, 1.343, 2.462], [-7.596, 3.399, 3.178], [-4.557, 3.399, 3.178], [-1.519, 3.399, 3.178], [-7.596, 1.509, 3.866], [-4.557, 1.509, 3.866], [-1.519, 1.509, 3.866], [-9.115, 5.727, 4.196], [-6.076, 5.727, 4.196], [-3.038, 5.727, 4.196], [-7.596, 4.734, 4.484], [-4.557, 4.734, 4.484], [-1.519, 4.734, 4.484], [-9.114, 1.839, 5.028], [-6.092, 1.862, 4.977], [-3.038, 1.85, 5.004], [-7.606, 4.195, 6.223], [-4.549, 4.143, 6.215], [-1.551, 4.228, 6.26], [-6.145, 1.365, 6.715], [-3.047, 1.392, 6.771], [-9.152, 1.33, 6.791], [-1.55, 0.379, 7.09], [-4.602, 0.417, 7.026], [-7.636, 0.375, 7.141], [-9.134, 4.584, 7.392], [-6.04, 4.468, 7.422], [-3.19, 4.602, 7.595], [-9.158, 2.606, 8.2], [-6.157, 2.576, 8.09], [-3.06, 2.544, 8.247], [-7.626, 4.782, 8.72], [-1.556, 4.674, 8.772], [-4.708, 4.956, 8.707], [-1.591, 2.665, 9.388], [-7.539, 2.976, 9.361], [-4.648, 0.648, 9.457], [-1.314, 0.916, 10.296], [-10.243, 5.793, 10.2], [-3.929, 6.064, 11.581], [-1.589, 3.486, 11.167], [-3.893, 1.576, 11.722], [-8.962, 2.063, 12.113], [-2.688, 6.482, 13.096], [-2.98, 3.132, 12.387], [-9.527, 5.219, 13.407], [-5.914, 3.096, 12.064], [-2.804, 7.071, 14.862], [-6.853, 1.256, 13.453], [-0.885, 2.749, 14.894], [-4.354, 6.307, 15.521], [-7.352, 4.22, 13.58], [-1.454, 5.984, 15.626], [-3.025, 4.007, 15.457], [-7.558, 2.535, 15.338], [-6.204, 6.325, 13.811], [-3.397, 0.55, 17.707], [-9.644, 5.331, 17.664], [-5.858, 3.239, 19.536], [-3.379, 3.918, 21.554], [-9.432, 1.993, 20.682], [-7.596, 6.093, 20.824]]}}], "notes_on_the_results": {"notes": ["in cell 1 one or more of the contact's atoms have at least four O neighbours, as in their oxide, which the mixed layer's thickness can miss; the barrier is that of this reacted interface", "in cell 1 the two interfaces together hold much more O than the semiconductor's formula gives, as the search could add and remove atoms; a real contact with less O to draw on could have another barrier", "in cell 1 none of the contact's atoms is clear of the semiconductor's, so the Fermi level is the reacted layer's, which needn't be a metal", "at electron barriers under 0.31 eV the Fermi level is inside r²SCAN's own conduction band, whose electrons may hold the barrier up", "in its cell the two crystals have mixed, so the interface isn't abrupt: the barrier there is that of the mixed layer found, and not of the contact's own crystal and face, and the interface energy includes the heat of that reaction, as far as this thin cell and short search let it go", "the search could add or remove atoms at the chemical potentials given, as if from a reservoir, and the interface energy includes what that gained; had the two crystals been their only source, with pure elements left over, the same cells would give −2.86 J/m², or less if those elements reacted in turn", "in cell 1 the thin contact has sheared, changed its structure or lost its order, as most atoms in its middle have left its crystal's sites, and the interface energy includes what that gained", "the valence edge is the highest level on the k-mesh, without spin–orbit coupling, so the gap and the hole barrier may be a little over this method's converged values"]}, "run_times": ["structure search with the learned potential PET-MAD, 4 runs (143 to 201 atoms): 843 to 1,358 s each on 16 vCPUs (AMD EPYC).", "r²SCAN relaxation (144 atoms): 303 s on 16 vCPUs (AMD EPYC).", "r²SCAN single point (144 atoms): 342 s on 16 vCPUs (AMD EPYC)."]}